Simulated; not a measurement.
{"subject": "4H-SiC with Ga on 1.56% of the Si sites (7.6×10²⁰ cm⁻³)", "series": ["Dopants on 1.56% of the Si sites of 4H-SiC (7.6×10²⁰ cm⁻³)", "Ga on Si in 4H-SiC"], "host": {"name": "4H-SiC", "space_group": "P6_3mc", "conventional_vectors_ang": {"a": [1.539, -2.665, 0.0], "b": [-3.078, 0.0, 0.0], "c": [0.0, 0.0, -10.077]}, "about": "Its lattice was relaxed beforehand in our DFT code, with r²SCAN.", "conduction_edge_at": "M", "valence_edge_at": "Γ"}, "cell": {"about": "One neutral dopant in a periodic cell with the undoped lattice, so the dopants form an ordered array, all of them substitutional, with no pairs, clusters or compensating defects. It doesn't show whether so much can be dissolved, or how much of it would be active in a real sample. In particular, one neutral dopant can't form a negative DX centre by taking another's electron.", "formula": "Si63C64Ga", "nearest_dopants_apart_ang": 10.1, "vectors_ang": [[0.0, 0.0, 10.077], [12.311, 0.0, 0.0], [-6.156, 10.662, 0.0]]}, "structure": {"method": "r²SCAN in VASP 6.6.1 (our patched build), on a k-mesh of 3×3×3, through Γ, with our own optimiser. PBEsol first relaxed 12 starts with no symmetry in a cell of 72 atoms: the dopant on each of the 2 distinct sites, and on the best one or two, with its neighbours moved out or in, with a bond broken in either of two ways, and shaken. r²SCAN then relaxed the lowest few there, each with the symmetry that it nearly had, and the best once more with no symmetry and a bond stretched. The lowest, and up to three others that might be lower at this concentration, were then relaxed in this cell. A form with less symmetry is taken only if it's lower by about 0.03 eV. In r²SCAN, a dopant whose valence differs from the replaced atom's began with a moment, and unless one is given lost it, or was lower without it. A hybrid's own relaxation, which wasn't run, might trap a carrier that this leaves free.", "site": "Si 2b, beside 4 C (hexagonal)", "point_group": "3m", "keeps_the_site's_symmetry": true, "dopant's_move_ang": 0.01, "bonds_ang": ["C 1.993", "C 2.000", "C 2.000", "C 2.000"], "the_replaced_atom's_bonds_ang": ["C 1.886", "C 1.886", "C 1.886", "C 1.895"], "atoms_near_the_dopant_ang": ["Ga 0.000 0.000 0.000", "C 0.000 0.000 1.993", "C 1.629 0.941 -0.679", "C -1.629 0.941 -0.679", "C 0.000 -1.881 -0.679", "Si -1.549 2.664 -0.013", "Si 1.533 -2.673 -0.013", "Si 3.082 0.009 -0.013", "Si 1.549 2.664 -0.013", "Si -3.082 0.009 -0.013", "Si -1.533 -2.673 -0.013", "Si 1.533 0.885 2.526", "Si -1.533 0.885 2.526", "Si 0.000 -1.770 2.526", "Si 1.550 0.895 -2.527", "Si -1.551 0.895 -2.527", "Si 0.000 -1.790 -2.527", "C -1.539 2.664 1.884", "C 1.537 -2.665 1.884", "C 3.076 0.001 1.884", "C 1.539 2.664 1.884", "C -3.077 0.001 1.884", "C -1.537 -2.665 1.884", "C 0.000 3.553 -0.639", "C 3.077 -1.777 -0.639", "C -3.077 -1.777 -0.639", "C 1.539 -0.889 -3.150", "C 0.000 1.777 -3.150", "C -1.539 -0.889 -3.150"], "other_forms": [{"energy_over_it_eV": 0.05, "site": "Si 2a, beside 4 C (quasi-cubic)", "point_group": "3m", "keeps_the_site's_symmetry": true, "dopant's_move_ang": 0.01, "bonds_ang": ["C 1.988", "C 2.000", "C 2.000", "C 2.000"]}], "notes": ["Another site or form lies close, and the other methods might prefer it."]}, "lattice_strain": {"method": "r²SCAN in VASP 6.6.1 (our patched build): the doped cell's stress, less the undoped cell's and corrected for the plane waves' cutoff and the forces left on its atoms, over the host's stiffness. This is the strain that would free the cell, to first order, averaged over the dopant's orientations. It includes the free carriers' own effect. The bands below are at the undoped lattice, and the gap's further change is the undoped host's under this strain, in r²SCAN.", "known_error": "Against measured lattices, for 17 dopants in Si, Ge, diamond, GaAs, GaSb and two oxides, the median error in the strain over the dopants' density was 0.25 Å³, or 9%, with every sign right, which passed our check. In those oxides, Nb's in SrTiO₃ was 1% too large, and Sn's in In₂O₃ 37% too small. It has no layered host.", "mean_linear_strain_percent": 0.107, "by_axis_percent": {"across c": 0.085, "along c": 0.153}, "linear_strain_over_the_dopants'_density_ang3": 1.42, "gap's_further_change_eV": -0.006}, "bands": {"method": "Each method is a self-consistent run in VASP 6.6.1 (our patched build) on the structure above, with a Gaussian smearing of 0.08 eV and no spin–orbit coupling. Our own script unfolds its orbitals by projecting them on the host's Bloch states. A doped cell's band edge is where most of the weight of the host's edge state has gone, so the dopant's own states may lie in the gap beyond it. Where the dopant splits degenerate states, an edge or valley is the mean of those that fold onto one k-point of the cell. Changes are from the same cell with no dopant, and an edge's own shift is against the mean potential at the cores of the host's atoms beyond the dopant's neighbours. A share on an atom is that of the weight within all the atoms' spheres. Carriers count as free where over half of their orbital (or 35%, if that gives a whole number of them) lies on the host's few states nearest the edge, or nearly all on its nearest dozen, and the edge itself holds some. Two filled orbitals that share one such state evenly count as one. The plane waves reach 430 eV, with the PAW files C_GW, Ga_d_GW and Si_GW. The undoped host's Fermi surface for that many carriers comes from fine k-meshes of its primitive cell, in the same method, at 0 K, and gives the rigid bands' values. The unfolded band's shift and slope at 2 pairs of k-points then give the values with the dopant, and those with the same carriers in a uniform background in its place. Those points lie away from the array's Bragg planes, on HSE06's surface for the nearest of 0.5, 1, 2 or 3 carriers in the cell. An ordered array also slows an orbital just by mixing in the host's states that it folds nearby, as a random alloy wouldn't. So the slope is divided by that which the same mixture of up to 14 of the nearest would have in the rigid bands. The Fermi level and the edges keep the array's repulsion between those states, except among nearly level ones, whose mean is taken. The optical mass is ne²/ε₀ωp², with ωp unscreened, so a measured plasma edge lies lower by about √ε∞. It has no enhancement by phonons. None of these functionals has the carriers' dynamical screening, which narrows a real doped crystal's gap, and only the hybrid has part of their exchange. The array folds host states near the valence edge onto each other, and the dopant's self-consistent potential mixes them. The scattering potential is the root-mean-square matrix element between those that first become nearly level, about 0.14 eV from the edge and 0.59 Å⁻¹ apart, times the cell's volume. Where a second band is nearly level at the same wavevector, the mean includes the element with it too, which may be zero by symmetry. In the Born approximation the rate of scattering between them goes as its square. It isn't a mobility, and says nothing of scattering between other states. It's left out where the dopant mixes them strongly with further levels.", "known_error": "The masses missed our check against measured plasma energies: for 10 pairs of host and dopant, HSE06's median error was 32%, and the meta-GGAs' 19 to 34%. In HSE06, Mo in In₂O₃ got no mass, and counts as a miss. P in Ge was within 1%, Sn in In₂O₃ about 10% too light, C in GaAs 45% too heavy, and Nb in SrTiO₃ 65% too light. Two labs' masses for Al in ZnO themselves differ by a factor of 1.8. The rise of the absorption edge, or of the Fermi level over the valence edge, missed our check: for 10 donors in oxides and GaN, HSE06's was always above the measured one, by a median of 0.24 eV, or 82%, and the meta-GGAs' by 0.23 to 0.29 eV. It had the right order in 39 of the 41 pairs of one lab's samples that differ by over 0.05 eV. The gap's narrowing by carriers missed our check: for Si in β-Ga₂O₃ and Zn in GaAs, HSE06 gave only about 12% of that inferred from measurements, and the meta-GGAs about 5%. In our tests on F in ZnO and Al in Si, a cutoff of 620 eV with finer grids moved the meta-GGAs' change of gap, Fermi level and mass by at most 1%. For Al in 54 atoms of Si, a finer k-mesh moved HSE06's by 3%, 1% and under 1%. The array's shape matters. For 147 dopants in two shapes of cell, scaled to one concentration, r²SCAN's change of gap differed by a median of 0.012 eV (28% of it), and for one in ten by over 0.04 eV, or more than its own size. Between two shapes of cell, for 120 donors and acceptors in r²SCAN, the dopant's effect on the Fermi level differed by a median of 0.006 eV (2% of its depth), and for one in ten by over 0.04 eV (9%). Its effect on the mass differed by under 4% of the mass for nine in ten.", "HSE06, a screened hybrid": {"k_mesh": "2×2×2, shifted off Γ", "spin": "It was run without spin.", "outcome": "Each dopant gives 1 free hole to the host's valence band, or 7.6×10²⁰ cm⁻³.", "undoped_gap_eV": 3.136, "gap_change_eV": -0.088, "conduction_edge": {"shift_eV": 0.055, "weight_kept_percent": 99, "on_the_dopant_percent": 0.5}, "valence_edge": {"shift_eV": 0.143, "weight_kept_percent": 84, "on_the_dopant_percent": 3.8, "split_between": [{"shift_eV": -0.315, "weight_percent": 15}, {"shift_eV": 0.143, "weight_percent": 84}]}, "free_holes": {"with_the_dopant": {"fermi_level_below_the_valence_edge_eV": 0.125, "fermi_level_below_the_conduction_edge_eV": 3.173, "optical_mass_in_electron_masses": 1.09, "unscreened_plasma_energy_eV": 0.977}, "undoped_in_a_uniform_background": {"gap_change_eV": -0.021, "fermi_level_below_the_valence_edge_eV": 0.149, "optical_mass_in_electron_masses": 1.02, "unscreened_plasma_energy_eV": 1.01}, "undoped_with_rigid_bands": {"fermi_level_below_the_valence_edge_eV": 0.139, "optical_mass_in_electron_masses": 1.05, "optical_mass_by_axis": {"across c": 1.08, "along c": 1.01}, "unscreened_plasma_energy_eV": 0.995, "states_at_the_fermi_level_per_eV_cm3": 8.2e+21}}, "band_at_the_fermi_surface": {"slope_over_the_undoped_band's": 0.97, "at_each_pair_of_k_points": [0.97, 0.96], "with_only_the_seven_nearest_put_down_to_the_array": 0.94, "with_the_array's_own_slowing": 0.81, "weight_kept_percent": 72, "on_the_dopant_percent": 4.8, "mostly_in_its_shell": "p", "on_the_replaced_atom_when_undoped_percent": 0.4}, "scattering_potential_for_holes_eV_ang3": 130.0}, "r²SCAN, a meta-GGA": {"k_mesh": "4×4×4, shifted off Γ", "spin": "It was started with a moment, and lost it.", "outcome": "Each dopant gives 1 free hole to the host's valence band, or 7.6×10²⁰ cm⁻³.", "undoped_gap_eV": 2.605, "gap_change_eV": -0.041, "conduction_edge": {"shift_eV": 0.056, "weight_kept_percent": 99, "on_the_dopant_percent": 0.5}, "valence_edge": {"shift_eV": 0.097, "weight_kept_percent": 85, "on_the_dopant_percent": 3.6, "split_between": [{"shift_eV": -0.311, "weight_percent": 14}, {"shift_eV": 0.097, "weight_percent": 85}]}, "free_holes": {"with_the_dopant": {"fermi_level_below_the_valence_edge_eV": 0.115, "fermi_level_below_the_conduction_edge_eV": 2.679, "optical_mass_in_electron_masses": 1.18, "unscreened_plasma_energy_eV": 0.941}, "undoped_in_a_uniform_background": {"gap_change_eV": 0.019, "fermi_level_below_the_valence_edge_eV": 0.134, "optical_mass_in_electron_masses": 1.1, "unscreened_plasma_energy_eV": 0.973}, "undoped_with_rigid_bands": {"fermi_level_below_the_valence_edge_eV": 0.135, "optical_mass_in_electron_masses": 1.1, "optical_mass_by_axis": {"across c": 1.12, "along c": 1.07}, "unscreened_plasma_energy_eV": 0.974, "states_at_the_fermi_level_per_eV_cm3": 8.5e+21}, "rigid_bands'_change_with_spin_orbit_coupling": {"fermi_level's_depth_eV": 0.004, "optical_mass_percent": 0}}, "band_at_the_fermi_surface": {"slope_over_the_undoped_band's": 0.93, "at_each_pair_of_k_points": [0.94, 0.93], "with_only_the_seven_nearest_put_down_to_the_array": 0.91, "with_the_array's_own_slowing": 0.8, "weight_kept_percent": 74, "on_the_dopant_percent": 4.7, "mostly_in_its_shell": "p", "on_the_replaced_atom_when_undoped_percent": 0.4}, "scattering_potential_for_holes_eV_ang3": 110.0}, "TASK, a meta-GGA made for band gaps": {"k_mesh": "4×4×4, shifted off Γ", "spin": "It was started with a moment, and lost it.", "outcome": "Each dopant gives 1 free hole to the host's valence band, or 7.6×10²⁰ cm⁻³.", "undoped_gap_eV": 2.955, "gap_change_eV": -0.042, "conduction_edge": {"shift_eV": 0.057, "weight_kept_percent": 99, "on_the_dopant_percent": 0.6}, "valence_edge": {"shift_eV": 0.1, "weight_kept_percent": 85, "on_the_dopant_percent": 3.4, "split_between": [{"shift_eV": -0.329, "weight_percent": 13}, {"shift_eV": 0.1, "weight_percent": 85}]}, "free_holes": {"with_the_dopant": {"fermi_level_below_the_valence_edge_eV": 0.119, "fermi_level_below_the_conduction_edge_eV": 3.031, "optical_mass_in_electron_masses": 1.11, "unscreened_plasma_energy_eV": 0.968}, "undoped_in_a_uniform_background": {"gap_change_eV": 0.02, "fermi_level_below_the_valence_edge_eV": 0.138, "optical_mass_in_electron_masses": 1.04, "unscreened_plasma_energy_eV": 0.999}, "undoped_with_rigid_bands": {"fermi_level_below_the_valence_edge_eV": 0.138, "optical_mass_in_electron_masses": 1.04, "optical_mass_by_axis": {"across c": 1.07, "along c": 0.988}, "unscreened_plasma_energy_eV": 1.0, "states_at_the_fermi_level_per_eV_cm3": 8.1e+21}}, "band_at_the_fermi_surface": {"slope_over_the_undoped_band's": 0.94, "at_each_pair_of_k_points": [0.94, 0.93], "with_only_the_seven_nearest_put_down_to_the_array": 0.92, "with_the_array's_own_slowing": 0.8, "weight_kept_percent": 75, "on_the_dopant_percent": 4.4, "mostly_in_its_shell": "p", "on_the_replaced_atom_when_undoped_percent": 0.4}, "scattering_potential_for_holes_eV_ang3": 110.0}, "LAK, a meta-GGA made for gaps and bonding": {"k_mesh": "4×4×4, shifted off Γ", "spin": "It was started with a moment, and lost it.", "outcome": "Each dopant gives 1 free hole to the host's valence band, or 7.6×10²⁰ cm⁻³.", "undoped_gap_eV": 3.008, "gap_change_eV": -0.052, "conduction_edge": {"shift_eV": 0.054, "weight_kept_percent": 99, "on_the_dopant_percent": 0.5}, "valence_edge": {"shift_eV": 0.106, "weight_kept_percent": 83, "on_the_dopant_percent": 3.9, "split_between": [{"shift_eV": -0.306, "weight_percent": 15}, {"shift_eV": 0.106, "weight_percent": 83}]}, "free_holes": {"with_the_dopant": {"fermi_level_below_the_valence_edge_eV": 0.114, "fermi_level_below_the_conduction_edge_eV": 3.07, "optical_mass_in_electron_masses": 1.18, "unscreened_plasma_energy_eV": 0.939}, "undoped_in_a_uniform_background": {"gap_change_eV": 0.02, "fermi_level_below_the_valence_edge_eV": 0.137, "optical_mass_in_electron_masses": 1.09, "unscreened_plasma_energy_eV": 0.979}, "undoped_with_rigid_bands": {"fermi_level_below_the_valence_edge_eV": 0.137, "optical_mass_in_electron_masses": 1.09, "optical_mass_by_axis": {"across c": 1.11, "along c": 1.04}, "unscreened_plasma_energy_eV": 0.98, "states_at_the_fermi_level_per_eV_cm3": 8.4e+21}}, "band_at_the_fermi_surface": {"slope_over_the_undoped_band's": 0.92, "at_each_pair_of_k_points": [0.93, 0.92], "with_only_the_seven_nearest_put_down_to_the_array": 0.9, "with_the_array's_own_slowing": 0.77, "weight_kept_percent": 71, "on_the_dopant_percent": 5.1, "mostly_in_its_shell": "p", "on_the_replaced_atom_when_undoped_percent": 0.4}, "scattering_potential_for_holes_eV_ang3": 110.0}, "agreement": "The methods agree on the number of free carriers. At the undoped lattice the gap narrows in HSE06, r²SCAN, TASK and LAK. Against the rigid bands', the optical mass changes by no more than 8% in HSE06, r²SCAN and TASK, and rises in LAK. That difference may be due to the correction for the array, rather than to the functionals."}, "run_times": ["PBEsol relaxation of a doped cell in VASP, 12 runs (72 atoms): 132 to 309 s each on 8 vCPUs (AMD EPYC, Intel Xeon).", "r²SCAN relaxation of a doped cell in VASP, 6 runs (72 to 128 atoms): 552 to 1,392 s each on 32 vCPUs (AMD EPYC).", "r²SCAN bands of the doped cell in VASP, 2 runs (128 atoms): 1,233 to 1,569 s each on 32 vCPUs (AMD EPYC, Intel Xeon).", "r²SCAN stress of the doped cell in VASP (128 atoms): 1,702 s on 32 vCPUs (AMD EPYC).", "r²SCAN stress of the undoped cell in VASP (128 atoms): 677 s on 32 vCPUs (AMD EPYC).", "r²SCAN bands of the undoped cell in VASP (128 atoms): 928 s on 32 vCPUs (AMD EPYC).", "r²SCAN bands of the undoped cell with carriers in a uniform background in VASP (128 atoms): 937 s on 32 vCPUs (AMD EPYC).", "TASK bands of the doped cell in VASP (128 atoms): 2,355 s on 32 vCPUs (Intel Xeon).", "TASK bands of the undoped cell in VASP (128 atoms): 501 s on 32 vCPUs (Intel Xeon).", "TASK bands of the undoped cell with carriers in a uniform background in VASP (128 atoms): 622 s on 32 vCPUs (Intel Xeon).", "LAK bands of the doped cell in VASP (128 atoms): 1,456 s on 32 vCPUs (Intel Xeon).", "LAK bands of the undoped cell in VASP (128 atoms): 839 s on 32 vCPUs (AMD EPYC).", "LAK bands of the undoped cell with carriers in a uniform background in VASP (128 atoms): 859 s on 32 vCPUs (AMD EPYC).", "HSE06 bands of the doped cell in VASP (128 atoms): 8,740 s on 32 vCPUs (AMD EPYC).", "HSE06 bands of the undoped cell in VASP (128 atoms): 6,507 s on 32 vCPUs (AMD EPYC).", "HSE06 bands of the undoped cell with carriers in a uniform background in VASP (128 atoms): 4,627 s on 32 vCPUs (AMD EPYC)."]}